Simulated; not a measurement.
{"formula": "Li4GaIrO6", "space_group": "C2", "property": "orbital make-up of the electronic states", "method": {"name": "r²SCAN, with Löwdin's projections of the states", "program": "our DFT code", "known_error": "In our tests on 61 crystals, our DFT code and VASP agreed within 0.05 eV on a centre and 1 point on a share nine times in ten, but another choice of orbitals often changes a share by 10 to 60% of itself, and typically moves a centre by 0.1 eV, or by 0.3 for an early metal's d and 0.7 for a metal's p."}, "notes": ["Our DFT code projects the states on free atoms' orbitals, made orthogonal by Löwdin's method, and our own script averages over energy, so counts and shares are approximate.", "A shell's centre is the mean energy of the middle 80% of its filled states, over all its element's atoms, and its marks are the means around their 10% and 90% points. Its count includes its share of the bonds, so a formally empty shell has one too.", "What a shell has below the lowest energy that is counted, as in the 2s bands of N, O and F, is left out, so its count can be short.", "Energies are from the valence-band top, and states are counted down to −12 eV, or −17 for Ga 4s. A shell may have gaps between its marks, so its centre is a mean and needn't be a level. Weight in a distant band can pull a mark far out, and the centre too.", "The shares of the highest filled and the lowest empty state are means over any states that are degenerate with them. Those within 0.3 eV can differ, since a flatter band nearby can outweigh that state.", "The rest of the states lies in shells that aren't named, such as most elements' outer s, or in no orbital, as between the atoms. Most metals' empty p shells aren't projected on, so their neighbours' counts and shares take in part of that weight.", "These states are calculated without spin–orbit coupling, which would split Ir 5d, and could mix or swap the make-up of the band edges.", "The remaining notes are on the crystal's structure and ground state.", "The ground state's two gaps alone don't show whether spin–orbit coupling has inverted the bands.", "The magnetic orders were compared without spin–orbit coupling, which is strong on Ir, and can change which is lowest.", "r²SCAN can choose the wrong magnetic order, or give one to a crystal that really has none."], "caution": "The crystal's structure or ground state is in some doubt; see the notes after the results.", "values": {"filled_shells": {"Ga 4s": {"electrons_per_atom": 0.5, "centre_eV": -6.53, "lower_mark_eV": -7.8, "upper_mark_eV": -2.5}, "Ga 4p": {"electrons_per_atom": 0.7, "centre_eV": -5.19, "lower_mark_eV": -6.9, "upper_mark_eV": -2.6}, "Ir 5d": {"electrons_per_atom": 6.4, "centre_eV": -4.47, "lower_mark_eV": -7.1, "upper_mark_eV": -0.4}, "O 2p": {"electrons_per_atom": 5.1, "centre_eV": -3.69, "lower_mark_eV": -6.6, "upper_mark_eV": -1.7}}, "shares_within_0.3_eV_of_the_valence_band_top_percent": {"Ir 5d": 54, "O 2p": 41, "Ga 4s": 2, "the rest": 3}, "shares_within_0.3_eV_of_the_conduction_band_bottom_percent": {"Ir 5d": 56, "O 2p": 39, "Ga 4s": 1, "Ga 4p": 1, "the rest": 3}, "shares_of_the_highest_filled_state_percent": {"Ir 5d": 49, "O 2p": 47, "Ga 4s": 1, "the rest": 2}, "shares_of_the_lowest_empty_state_percent": {"Ir 5d": 62, "O 2p": 32, "Ga 4s": 2, "Ga 4p": 1, "the rest": 3}}, "structure": {"cell": {"a": 5.06, "b": 8.864, "c": 5.049, "beta": 109.32}, "sites": [["Li", "2a", 0, 0, 0], ["Li", "2a", 0, 0.3209, 0], ["Li", "2a", 0, 0.6687, 0], ["Li", "2b", 0, 0.1681, 0.5], ["Ga", "2b", 0, 0.8289, 0.5], ["Ir", "2b", 0, 0.4988, 0.5], ["O", "4c", 0.2255, 0.6638, 0.734], ["O", "4c", 0.2426, 0.4895, 0.2731], ["O", "4c", 0.2482, 0.8392, 0.2692]], "relaxed_in": "r²SCAN", "starting_structure": "a calculated one from the Open Quantum Materials Database"}, "ground_state": {"method": "r²SCAN", "program": "our DFT code", "energy_above_hull_meV_per_atom": 25, "magnetic_order": "antiferromagnetic"}, "notes_on_the_results": {"notes": ["The remaining notes are on the crystal's structure and ground state.", "Without a U, the gap in r²SCAN of a compound with moments on an open d shell can be several times too narrow.", "By the formula's charges, its Ir has four 5d electrons, and in an octahedron spin–orbit coupling usually leaves such an ion with no moment (J = 0). So the real crystal may well have no moments on Ir, and no order of them. In our tests K₂OsBr₆ and Ba₂YIrO₆ kept their moments even with the coupling, though both are really non-magnetic (Warzanowski et al., doi:10.1103/PhysRevB.108.125120, 2023; and Hammerath et al., arXiv:1707.06027, 2017)."]}, "run_times": {"this_property": ["Our DFT code, r²SCAN single point with density of states (24 atoms, 147 k-points, 1,014-point k-mesh for the density of states, spin-polarised): 2.4 min on 16 vCPUs (Intel Xeon)."]}}